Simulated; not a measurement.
{"formula": "CaMgB14", "space_group": "Imma", "property": "electric field gradients and quadrupole couplings", "method": {"name": "r²SCAN", "program": "dft", "known_error": "In our tests on 74 crystals, 83 quadrupole couplings of various elements lay typically 10% from the measured ones, and within 25% four times in five, though small ones can be far off."}, "notes": ["The gradients are for atoms at rest. Vzz is the tensor's principal value of largest size. A coupling is the size of eQVzz/h, for the isotope's tabulated quadrupole moment Q (Stone, IAEA, INDC(NDS)-0833, 2021). A site's number counts its element's sites in the structure's order.", "The remaining notes are on the crystal's structure and ground state.", "The gap in r²SCAN is typically 20 to 30% too narrow, by our tests."], "caution": "Some of these results are doubtful; see the notes after them.", "structure": {"cell": {"a": 5.929, "b": 10.632, "c": 8.256}, "sites": [["Ca", "4e", 0, 0.25, 0.6395], ["Mg", "4c", 0.25, 0.25, 0.25], ["B", "8h", 0, 0.0829, 0.1716], ["B", "8h", 0, 0.1374, 0.3763], ["B", "8h", 0, 0.1654, 0.973], ["B", "16j", 0.158, 0.0599, 0.8392], ["B", "16j", 0.2482, 0.0772, 0.0455]], "relaxed_in": "r²SCAN", "starting_structure": "a calculated one from the Alexandria database"}, "values": {"sites": {"Ca": {"Vzz_1e21_V_per_m2": 4.0, "asymmetry": 0.66, "isotope": "43Ca", "quadrupole_coupling_size_MHz": 3.95, "highest_NQR_line_MHz": 0.807}, "Mg": {"Vzz_1e21_V_per_m2": -3.45, "asymmetry": 0.92, "isotope": "25Mg", "quadrupole_coupling_size_MHz": 16.6, "highest_NQR_line_MHz": 4.45}, "B1": {"Vzz_1e21_V_per_m2": -0.93, "asymmetry": 0.46, "Vzz_axis": "towards a neighbouring B", "isotope": "11B", "quadrupole_coupling_size_MHz": 0.914, "highest_NQR_line_MHz": 0.473}, "B2": {"Vzz_1e21_V_per_m2": 1.36, "asymmetry": 0.3, "Vzz_axis": "along b", "isotope": "11B", "quadrupole_coupling_size_MHz": 1.33, "highest_NQR_line_MHz": 0.677}, "B3": {"Vzz_1e21_V_per_m2": -1.02, "asymmetry": 0.03, "Vzz_axis": "along b (towards a neighbouring B)", "isotope": "11B", "quadrupole_coupling_size_MHz": 1.0, "highest_NQR_line_MHz": 0.502}, "B4": {"Vzz_1e21_V_per_m2": -0.64, "asymmetry": 0.52, "Vzz_axis": "at 73° to its shortest bond (to B)", "isotope": "11B", "quadrupole_coupling_size_MHz": 0.631, "highest_NQR_line_MHz": 0.33}, "B5": {"Vzz_1e21_V_per_m2": -1.12, "asymmetry": 0.43, "Vzz_axis": "towards a neighbouring B", "isotope": "11B", "quadrupole_coupling_size_MHz": 1.1, "highest_NQR_line_MHz": 0.567}}}, "ground_state": {"method": "r²SCAN", "program": "dft", "energy_above_hull_meV_per_atom": 22, "magnetic_order": "none"}, "notes_on_the_results": {"notes": ["By Löwdin's projections, B2's p orbital along the axis of Vzz holds 0.81 electrons, and the two across it 0.98 each on average; B3's p orbital along the axis of Vzz holds 0.91 electrons, and the two across it 0.76 each on average; B5's p orbital along the axis of Vzz holds 0.91 electrons, and the two across it 0.75 each on average. These counts move charge from anions to cations, so they compare only between sites with like neighbours, and to about 0.03 electron. In our tests an imbalance of under 0.2 electron followed the gradient poorly.", "Where the asymmetry is near 1, Vzz's sign and axis say little."]}, "run_times": {"this_property": ["r²SCAN single point with electric field gradients (32 atoms, 160 k-points): 5 s on 16 vCPUs (AMD EPYC).", "r²SCAN single point (32 atoms, 160 k-points): 9 s on 16 vCPUs (AMD EPYC).", "Together these used 3.7 vCPU-minutes."]}}